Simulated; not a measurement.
{"formula": "SrF2", "space_group": "Fm-3m", "property": "sound speeds, the Debye temperature, and rough estimates of the thermal conductivity", "method": {"name": "Christoffel's equation for sound, starting from the crystal as relaxed in revTPSS", "program": "VASP 6.6.1", "run_in": "revTPSS", "by_quantity": ["Debye temperature, longitudinal speed of sound, transverse speed of sound: revTPSS, from the elastic constants"], "in_general": "The elastic constants, from strained cells in the ground state's own method, give the speeds and the Debye temperature. Cahill's model gives the conductivity of a glass, and Slack's formula a rough one for the crystal, with no scattering calculated and the anharmonicity guessed from Poisson's ratio. In our test on 51 measured crystals, with r²SCAN's elastic constants, Slack's was typically off by a factor of 2.6, either way. The ground state's own program gives the stresses. Our own scripts fit the elastic constants to them, and apply the published formulas.", "as_run": ["The strained cells have a finer grid for the orbitals than the relaxation had (PREC = Accurate)."]}, "values": {"longitudinal_sound_speed_of_a_polycrystal_in_km/s": 5.16, "shear_sound_speed_of_a_polycrystal_in_km/s": 2.83, "Debye_mean_of_the_sound_speeds_in_km/s": 3.15, "highest_sound_speed_in_any_direction_in_km/s": 5.31, "lowest_sound_speed_in_any_direction_in_km/s": 2.71, "acoustic_impedance_of_a_polycrystal_in_MRayl": 21.9, "Debye_temperature_from_the_elastic_constants_in_K": 370, "least_lattice_thermal_conductivity_at_300_K_by_Cahill's_model_in_W/(m_K)": 0.84, "lattice_thermal_conductivity_at_300_K_by_Slack's_formula_in_W/(m_K)": 9.5}, "structure": {"cell": {"a": 5.815}, "sites": [["Sr", "4a", 0, 0, 0], ["F", "8c", 0.25, 0.25, 0.25]], "relaxed_in": "revTPSS", "starting_structure": "a measured one from the Crystallography Open Database"}, "notes_on_the_results": {"notes": ["Sound, from the elastic constants by VASP's revTPSS: in a polycrystal 5.16 km/s lengthwise and 2.83 in shear, from a bulk modulus of 67.8 GPa, a shear modulus of 34.0 GPa and a density of 4.24 g/cm³. Its acoustic impedance is 21.9 MRayl.", "The three waves' speeds in km/s are 5.31, 2.71 and 2.71 along a. Over all directions they range from 2.71 to 5.31.", "Debye temperature: 370 K, from a mean speed of 3.15 km/s, which is over the single crystal's directions and weights the slowest waves most.", "Cahill's model gives 0.84 W/(m K) at 300 K for the conductivity that its lattice would have as a glass, which is roughly the least that it could have.", "Slack's formula gives 9.5 W/(m K) at 300 K, for 3 atoms in the primitive cell and a Grüneisen parameter of 1.68, which is only guessed from Poisson's ratio, 0.28. No scattering of phonons was calculated.", "The strained cells have a finer grid for the orbitals than the relaxation had (PREC = Accurate).", "Each strained cell's stress is from a further run on its relaxed atoms, which was restarted until that stress changed by under 0.004 GPa."]}, "run_times": {"this_calculation": ["The learned potential PET-OMat, finite-difference Hessian to precondition DFT's relaxation, 2 runs (3 atoms): 11 s each on 4 vCPUs (AMD EPYC).", "VASP, revTPSS relaxation in a fixed cell for the elastic constants, 2 runs (3 atoms, 7×7×7 k-mesh, 2 steps): 2.0 min each on 4 vCPUs (AMD EPYC).", "VASP, revTPSS single point for the elastic constants, 2 runs (3 atoms, 7×7×7 k-mesh, restarted until its stress was steady): 2.2 to 2.5 min each on 4 vCPUs (Intel Xeon).", "Together these used 36 vCPU-minutes."]}}